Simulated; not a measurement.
{"formula": "Sc8Ti", "space_group": "I4/mmm", "property": "magnetic moments under pressure", "method": {"name": "r²SCAN, from cells of slightly less and more volume with the shape and atoms relaxed, at 0 K", "program": "dft", "known_error": "In our tests of r²SCAN on three strongly magnetic metals, the net moment's fall with pressure was within 12% of the measured one in two of them, but three times too small in YFe₂, and in 29 crystals whose d ln m/d ln V was 1 or more, another meta-GGA found no magnetic order in half, and typically differed by a factor of two in the rest."}, "notes": ["The remaining notes are on the crystal's structure and ground state.", "r²SCAN can give a metal moments that are too large, or that the real one lacks, and can choose the wrong order."], "structure": {"cell": {"a": 9.683, "c": 4.664}, "sites": [["Sc", "8h", 0.337, 0.337, 0], ["Sc", "8i", 0.3318, 0, 0], ["Ti", "2a", 0, 0, 0]], "relaxed_in": "r²SCAN", "starting_structure": "a calculated one from the Alexandria database"}, "values": {"log_moment_slope_with_log_volume": 0.93, "hydrostatic_bulk_modulus_GPa": 55.7}, "ground_state": {"method": "r²SCAN", "program": "dft", "energy_above_hull_meV_per_atom": 104, "magnetic_order": "ferrimagnetic"}, "notes_on_the_results": {"notes": ["With 2% less and more volume (steps of 0.02 in ln V), and the shape and atoms relaxed, in the same magnetic order, the pressure changes by +1.15 and −1.08 GPa, which is a bulk modulus of 55.7 GPa. Each 1% of volume changes a by 0.35% and c by 0.30%.", "The integral of the spin density's size, which is 0.71 μB per atom, changes by −1.98% when squeezed and by +1.74% when stretched, so d ln m/d ln V is 0.93. The net moment changes by −0.038 and +0.036 μB per formula unit."]}, "run_times": {"this_property": ["r²SCAN relaxation in a fixed cell, 7 runs (9 atoms, 375 k-points, spin-polarised): from 14 s (2 steps) to 74 s (3 steps) on 16 vCPUs, summing to 3.9 min."]}}